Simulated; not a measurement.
{"formula": "Na2YCuF8", "space_group": "P-1", "property": "band gap", "method": {"name": "HSE06, without phonons or spin–orbit coupling, but for the values that name the coupling", "program": "dft", "known_error": "In our one test on a compound with trivalent Cu, Ag or Au, the mixed-valent AgO, HSE06's gap was a few tenths of an eV narrower than the measured one, though it often overstates other metals' gaps between d levels."}, "notes": ["If this gap lies between the filled and the empty d levels of Cu, HSE06 may overstate it, since in pyrite it sets such levels over 1 eV farther apart than GW does (Zhang and Jiang, 2021, Front. Chem. 9, 747972).", "Coordinates of k are in the reciprocal axes of the conventional cell."], "values": {"band_gap_eV": 3.66, "gap_type": "direct", "valence_top_at": "zone-boundary point k = (0, 0, 0.5)", "conduction_bottom_at": "zone-boundary point k = (0, 0, 0.5)", "least_direct_gap_eV": 3.66, "band_gap_with_spin_orbit_eV": 3.65}, "structure": {"cell": {"a": 3.562, "b": 4.934, "c": 9.408, "alpha": 93.9, "beta": 90.05, "gamma": 92.09}, "sites": [["Na", "2i", 0.498, 0.4761, 0.7265], ["Y", "1a", 0, 0, 0], ["Cu", "1b", 0, 0, 0.5], ["F", "2i", 0.0083, 0.6766, 0.837], ["F", "2i", 0.025, 0.82, 0.3338], ["F", "2i", 0.3598, 0.2327, 0.4533], ["F", "2i", 0.4932, 0.8133, 0.0936]], "relaxed_in": "r²SCAN", "starting_structure": "a calculated one from the Alexandria database"}, "ground_state": {"method": "r²SCAN", "program": "dft", "energy_above_hull_meV_per_atom": 91, "band_gap_eV": 1.81, "magnetic_order": "none"}, "notes_on_the_results": {"notes": ["The conduction bands are as low at Γ, to within 0.01 eV.", "The gap with spin–orbit coupling is HSE06's, less the 0.01 eV that the coupling takes from the gap in r²SCAN on this structure.", "In hindsight, the test on AgO probably shows no error of HSE06's."]}, "run_times": {"this_property": ["HSE06 single point with band energies (12 atoms, 64 k-points, bands at 1 k-point): 33 s on 16 vCPUs (Intel Xeon).", "r²SCAN+SOC single point with band energies (12 atoms, 60 k-points, with a search for the band edges over many further k-points): 6 s on 16 vCPUs (AMD EPYC).", "Together these used 10 vCPU-minutes.", "Of these, the runs added for a study of the band edges with spin–orbit coupling (methods run: r²SCAN+SOC) used 96 vCPU-seconds.", "A calculation may also rest on runs that weren't added for it."]}}